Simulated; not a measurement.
{"formula": "Sr4SbAs2", "space_group": "I-42d", "property": "plasma frequency and Fermi velocity", "method": {"name": "r²SCAN+rVV10", "program": "The DFT code and BoltzTraP2 26.3.1", "known_error": "In our tests on 28 metals, its plasma frequencies missed the measured ones by 13% in the median and were mostly too high, most of all in the magnets Fe and FeSn, at 1.7 and 2.6 times the measured."}, "notes": ["BoltzTraP2 interpolated the bands from 59 irreducible k-points. The sums over the Fermi surface are at 300 K, without spin–orbit coupling. The plasma frequency is Drude's, unscreened. All electrons are taken to have one mean free path λ, which isn't calculated. Correlations that make electrons heavier are left out."], "structure": {"cell": {"a": 9.634, "c": 9.531}, "sites": [["Sr", "16e", 0.0726, 0.1742, 0.311], ["Sb", "4a", 0, 0, 0], ["As", "8d", 0.374, 0.25, 0.125]], "relaxed_in": "r²SCAN+rVV10", "starting_structure": "a calculated one from the Alexandria database"}, "values": {"plasma_frequency_eV": 1.7, "rms_fermi_velocity_1e5_m_per_s": 1.94, "resistivity_times_mean_free_path_1e-16_ohm_m2": 37.7, "lowest_plasma_frequency_eV": 1.68, "highest_plasma_frequency_eV": 1.71, "resistivity_times_mean_free_path_along_best_axis_1e-16_ohm_m2": 37.5, "resistivity_times_mean_free_path_along_worst_axis_1e-16_ohm_m2": 38.1}, "ground_state": {"method": "r²SCAN+rVV10", "program": "dft", "energy_above_hull_meV_per_atom": 56, "magnetic_order": "none"}, "notes_on_the_results": {"notes": ["The plasma frequency is 1.71 eV in the ab plane and 1.68 along c, with a root mean square of 1.70. On their own k-mesh, these sums have 0.93 states per eV and atom at the Fermi level.", "The resistivity times λ is 37.5 × 10⁻¹⁶ Ω m² in the ab plane and 38.1 along c, with a harmonic mean of 37.7."]}, "run_times": {"this_property": ["r²SCAN+rVV10 single point with band energies, 3 runs (14 atoms, 5×5×5 k-mesh): from 17 s (bands at 27 k-points) to 48 s (bands at 320 k-points) on 16 vCPUs (AMD EPYC), summing to 86 s.", "BoltzTraP2, band interpolation and Boltzmann transport, 2 runs (14 atoms, 6 bands): 3 s (27 irreducible k-points) and 3 s (59 irreducible k-points) on 4 vCPUs (Intel Xeon).", "Together these used 23 vCPU-minutes."]}}